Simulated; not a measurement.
{"formula": "CaPt3O4", "space_group": "Pm-3n", "property": "relaxed structure and formation energy", "method": {"name": "r²SCAN", "program": "dft", "known_error": "On oxides and halides in our tests, it missed measured formation enthalpies by 0.07 eV per atom and volumes by 1% on average. Its competing phases and elements may have used any of our builds. Put on one zero, their energies agreed within 0.13 meV per atom in nine of ten, but about one magnetic run in fifty ended in another state."}, "notes": ["A learned potential took the relaxation's first steps, and DFT finished it. No distortion of lower symmetry was looked for, except any that an order of spins or orbitals brings, so the crystal may be unstable against one.", "The values with spin–orbit coupling rest on a further run, with no atom moved. All the others leave it out.", "The hull is built from a list of measured and predicted phases of these elements, in the same method. Most of those were relaxed by a learned potential and then loosely by DFT, which in a few left the potential's cell as it was.", "In our tests the cohesive energies of 22 transition metals missed by 0.4 eV per atom on average, and a compound carries its elements' errors in proportion.", "The states at the Fermi level are averaged over about 0.1 eV.", "The formation energy is relative to fcc Ca, fcc Pt and O₂ molecules.", "Our list of phases has no other structure of this formula, so none was compared.", "The relaxed crystal is itself among the listed phases, one from the Materials Project."], "caution": "Some of these results are doubtful; see the notes after them.", "structure": {"cell": {"a": 5.803}, "sites": [["Ca", "2a", 0, 0, 0], ["Pt", "6c", 0.25, 0, 0.5], ["O", "8e", 0.25, 0.25, 0.25]], "relaxed_in": "r²SCAN", "before_relaxation": {"source": "a calculated one from the Materials Project", "space_group": "Pm-3n", "cell": {"a": 5.875}, "sites": [["Ca", "2a", 0, 0, 0], ["Pt", "6c", 0.25, 0, 0.5], ["O", "8e", 0.25, 0.25, 0.25]]}}, "values": {"formation_energy_eV_per_atom": -1.238, "energy_above_hull_meV_per_atom": 27, "cohesive_energy_eV_per_atom": 5.05, "band_gap_eV": 0.0, "states_at_fermi_level_per_eV_per_atom": 0.13, "unenhanced_sommerfeld_coefficient_mJ_per_K2_per_mol_of_atoms": 0.3, "density_g_per_cm3": 11.71, "volume_Å3_per_atom": 12.22, "magnetic_order": "none", "formation_energy_with_spin_orbit_eV_per_atom": -1.23, "band_gap_with_spin_orbit_eV": 0.0, "states_at_fermi_level_with_spin_orbit_per_eV_per_atom": 0.13, "dimensions_of_bonding": 3, "is_polar": false, "nearest_neighbours_Å": {"Pt–O": 2.05, "Ca–O": 2.51}, "neighbours": {"Ca": "8 O at 2.51 Å [CaO₈ cube]", "Pt": "4 O at 2.05 Å and 2 Pt at 2.90 Å [PtO₄ square]", "O": "3 Pt at 2.05 Å and 2 Ca at 2.51 Å"}, "shortest_distances_of_other_pairs_Å": {"Ca–Pt": 3.24}, "lowest_mixture_of_other_formulas": [{"formula": "CaPtO3", "space_group": "Cmcm", "share_of_atoms": 0.417, "formation_energy_eV_per_atom": -1.793, "structure_is_from": "the Materials Project"}, {"formula": "CaPt3O6", "space_group": "Cmmm", "share_of_atoms": 0.417, "formation_energy_eV_per_atom": -1.242, "structure_is_by_analogy": true}, {"formula": "Pt", "share_of_atoms": 0.167}], "energy_above_that_mixture_meV_per_atom": 27}, "notes_on_the_results": {"notes": ["Through its 8 O, Ca shares edges with 12 Pt, and corners with 8 Ca. Through its 4 O, Pt shares edges with 4 Ca, and corners with 8 Pt (Pt–O–Pt 120°).", "No lower state came from starting with parallel or opposed spins.", "It has no gap, as the valence and conduction bands overlap, by at least 0.31 eV.", "With spin–orbit coupling it has no gap, as the valence and conduction bands overlap by at least 0.21 eV. Without it there is none, as they overlap by at least 0.31 eV. The two overlaps come from different k-points, so a change in them needn't all be the coupling's.", "Its bands, in r²SCAN, touch or overlap only slightly, and that functional can close a real gap."]}, "run_times": {"relaxation_and_ground_state": ["The learned potential PET-MAD, first guess at the structure, which DFT may not use (16 atoms): 11 s on 4 vCPUs (Intel Xeon).", "r²SCAN single point, 9 runs (16 atoms): from 5 s (5×5×5 k-mesh, light settings) to 18 s (5×5×5 k-mesh, spin-polarised, light settings) on 4 vCPUs (AMD EPYC), summing to 90 s.", "r²SCAN single point, 3 runs (32 atoms, spin-polarised, light settings): from 11 s (4×4×4 k-mesh) to 13 s (54 k-points) on 16 vCPUs (AMD EPYC), summing to 37 s.", "r²SCAN relaxation (16 atoms, 256 k-points, 4 steps): 8 s on 16 vCPUs (AMD EPYC).", "r²SCAN single point with band energies, 3 runs (16 atoms, 256 k-points): from 11 s (bands at 14 k-points) to 17 s (bands at 55 k-points) on 4 vCPUs (AMD EPYC), summing to 39 s.", "r²SCAN single point with band energies (16 atoms, 256 k-points, bands at 147 k-points): 12 s on 16 vCPUs (AMD EPYC).", "r²SCAN single point with density of states (16 atoms, 5×5×5 k-mesh, 10×10×10 k-mesh for the density of states): 13 s on 4 vCPUs (AMD EPYC).", "r²SCAN+SOC single point with density of states (16 atoms, 5×5×5 k-mesh, 10×10×10 k-mesh for the density of states): 18 s on 16 vCPUs (AMD EPYC).", "r²SCAN+SOC single point with band energies, 2 runs (16 atoms, 5×5×5 k-mesh, bands at 10 k-points): 9 to 11 s each on 16 vCPUs (AMD EPYC).", "Together these used 36 vCPU-minutes."]}}